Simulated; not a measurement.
{"formula": "CsO2", "space_group": "I4/mmm", "property": "relaxed structure and ground state", "method": {"name": "optB86b-vdW", "program": "VASP 6.6.1", "in_general": "The crystal is relaxed with density functional theory in VASP, a plane-wave PAW code, using optB86b-vdW, a nonlocal van der Waals functional, with spin. DFT starts from a learned potential's guess (PET-MAD or PET-OMat) where that lies near the starting structure, and from the starting structure too where the guess goes far. A few collinear magnetic orders are tried wherever a moment survives, and the relaxation keeps the starting symmetry unless such an order lowers it. All this is at 0 K, for perfectly ordered crystals, without zero-point energy, spin–orbit coupling or a Hubbard U. VASP gives the energies, forces and stresses, and our own optimiser moves the atoms and the cell, with the stress corrected for the finite cutoff.", "caveats": ["The ground state's runs didn't search the filling of the open d or f shell, so a state of lower energy, perhaps with a gap, may have been missed."]}, "values": {"volume_Å3_per_atom": 22.73, "density_g_per_cm3": 4.02, "formation_energy_eV_per_atom": -1.031, "band_gap_eV": 0.0, "magnetic_order": "ferromagnetic", "net_spin_moment_μB_per_formula_unit": 1.0, "largest_atomic_spin_moment_μB": 0.32}, "structure": {"cell": {"a": 4.339, "c": 7.243}, "sites": [["Cs", "2a", 0, 0, 0], ["O", "4e", 0, 0, 0.4072]], "relaxed_in": "optB86b-vdW", "starting_structure": "a calculated one from the Materials Project", "before_relaxation": {"space_group": "I4/mmm", "cell": {"a": 4.366, "c": 7.254}, "sites": [["Cs", "2a", 0, 0, 0], ["O", "4e", 0, 0, 0.4077]]}}, "notes_on_the_results": {"notes": ["Relaxed CsO₂: space group I4/mmm, 3 atoms in the primitive cell, 22.73 Å³ per atom, 4.02 g/cm³", "Neighbours: Cs has 10 O (2 at 2.95 and 8 at 3.14 Å). O has 1 O at 1.34 Å and 5 Cs (1 at 2.95 and 4 at 3.14 Å).", "Formation energy: −1.031 eV per atom, from bcc Cs (space group Im-3m) and O₂ molecules.", "Magnetism: ferromagnetic, with a net moment of 1.00 μB per formula unit (μ₀M = 0.171 T). The moments within atomic spheres, whose radii are about 0.4 of each atom's shortest bond and so grow with it, are O 0.32 μB.", "This is the lowest state found from six collinear starts. On the structure relaxed from parallel spins, rougher runs with fewer k-points give the states these energies in meV per O, by the share of O–O pairs that are opposed: parallel, 0; half at 3.82 Å, half at 4.34 Å and 3/5 at 7.23 Å, +18.1; half at 3.82 Å, all at 4.34 Å and 2/5 at 7.23 Å, +27; all at 3.82 Å, none at 4.34 Å and 4/5 at 7.23 Å, +43. With each relaxed and with the full k-points, the best other state lies 7.4 meV per O higher. That state (half at 3.82 Å, half at 4.34 Å and 3/5 at 7.23 Å) ends in a cell of another shape, which differs from this one by a strain of up to 8%, so the difference isn't a coupling of the spins alone. The list leaves out further states, from +60 up.", "Band gap (optB86b-vdW): none, so it is a metal. The density of states at the Fermi level, averaged over about 0.1 eV, is 1.21 per eV per atom. Its spin polarisation is 100%, in favour of the minority spin. It is a half-metal: the majority spin has a gap of 4.48 eV, with the Fermi level 0.84 eV above the gap's lower edge. But its O₂ or O₃ groups have unpaired electrons, which optB86b-vdW spreads into a band. The superoxides of K, Rb and Cs are really insulators (Kováčik et al., 2012, arXiv:1206.1423), and this crystal may well be one too."]}, "run_times": {"this_calculation": ["VASP, optB86b-vdW single point, 10 runs: from 12 s (3 atoms, 200 k-points, light settings) to 17 min (12 atoms, 128 k-points, spin-polarised, light settings) on 16 vCPUs, summing to 27 min.", "The learned potential PET-OMat, finite-difference Hessian to precondition DFT's relaxation, 4 runs: from 10 s to 11 s (both of those: 6 atoms) on 4 vCPUs (AMD EPYC), summing to 43 s.", "VASP, optB86b-vdW relaxation, 4 runs (spin-polarised): from 61 s (3 atoms, 7×7×7 k-mesh, 4 steps) to 11 min (6 atoms, 144 k-points, 7 steps) on 16 vCPUs (AMD EPYC), summing to 20 min.", "VASP, optB86b-vdW single point with band energies (3 atoms, 12×12×12 k-mesh, bands at 166 k-points, spin-polarised): 88 s on 16 vCPUs (AMD EPYC).", "Together these used 13 vCPU-hours."]}}